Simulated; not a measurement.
{"fragment": "Ti(CH3CH(CH3)O)4", "formula": "TiC12H28O4", "covered_by": "CH3*, 14 in the cell, or 7.7 a nm²", "face": "C54-TiSi₂(111)", "about": "Part of a network of reactions for the thermal atomic layer deposition of TiSi2 on itself. The slab was cut from the crystal at rev-vdW-DF2's lattice (a = 4.805, b = 8.267, c = 8.541 Å), and is 6.9 Å thick, with its lowest 42% of atoms held and Si outermost. In rev-vdW-DF2 it had the lowest surface energy of 26 endings of 9 low-index faces that aren't polar, each in its smallest cell, at chemical potentials midway between those of the film's equilibria with its two neighbouring solids. In rev-vdW-DF2's tests of this slab with Cl, CO and an adatom, a finer k-mesh than the energies' moved an energy of adsorption by up to 0.01 eV (1.1%), a wider cell (where the site was the same) by 0.006 eV (0.5%), and more held layers by 0.04 eV (3.5%), where the percentages are of those energies' mean size. The film is taken to be this form of the crystal, though it may grow in another, or be amorphous.", "method": "Plane-wave PAW DFT in our DFT code. rev-vdW-DF2 made the structures and vibrations, from starts that learned potentials proposed, and r²SCAN+rVV10, optB88-vdW and RPBE are single points on those structures. optB88-vdW is close kin to rev-vdW-DF2, so their agreement shows little. RPBE has no dispersion, so it binds large fragments too weakly, to the slab and to each other. A star marks what is adsorbed. Energies are electronic, with no zero-point energy unless they say so. PET-MAD ran with D3 dispersion. The slab is Ti32Si64, with its lowest 40 atoms held, in a cell of 1.82 nm² by 30 Å, with a dipole correction. Its k-mesh is 2×2 shifted for structures and 2×2 shifted for energies, which are extrapolated from a Gaussian smearing of 0.2 eV. Each energy had a search for lower electronic states. rev-vdW-DF2's also tested for a magnet, and the other methods have spin only where it found one. In a bond or a structure the slab's atoms are marked (s) and the layer's (l), and z is from the slab's highest atom under the layer alone. Atoms count as bonded within 1.22 times the sum of their covalent radii plus 0.1 Å, and hollows of different stacking aren't told apart. Wavenumbers are with the slab held still, so by the reduced mass the stretch of a bond to one of its atoms is too low, by up to about half where that atom is much the lighter. The layer is held still too, so the stretch of a heavy atom's bond to one of its light atoms can be several times too low. The layer's copies are spectators, and whatever the equation names is added to them. Every structure has that same count, which stay whole on the slab but are arranged anew, and its energy is taken against the layer alone, as its own search arranged it, which needn't be the lowest way. What is added can squeeze the spectators into the rest of a small cell, which can cost more than on a wide face at this coverage. Only a metal atom that is added, bare or in a complex, may bond to spectators, and not if one of its ligands is their like. Any other bond to one counts as another species, and so as another step. Whether such a layer would form, or last at a process's temperature, isn't tested here.", "the_layer_alone_in_rev-vdW-DF2": {"copies_by_their_bonds": {"C to 1 Si": 12, "C to 1 Si; H to 1 Ti": 2}, "it_rebuilds_the_face": "It moves atoms of the slab by up to about 0.9 Å."}, "known_errors": ["Against 9 binding energies of H, O and small molecules on Ru, Rh and Ir, derived from measurements, the mean absolute error was 0.33 eV (29% of the mean size) in rev-vdW-DF2, 0.49 (43%) in r²SCAN+rVV10, 0.33 (29%) in optB88-vdW and 0.29 (25%) in RPBE. In rev-vdW-DF2, all of them were too strong. RPBE's error is mostly that of NH₃ and two alkanes, which it binds too weakly or not at all. In rev-vdW-DF2, 7 differences between them of over 0.2 eV (0.61 on average) were 25% off, and 100% had the right sign. So rev-vdW-DF2 missed our pass mark (0.2 eV and 25%, with differences under 50% off and 85% right in sign). Trends between faces are barely tested. No measured case had a halogen, a precursor or a large ligand, or was on Mo or a compound.", "In all 26 whole reactions that were checked against tabulated enthalpies (of metal halides, carbonyls and RuO₄), all four methods put the way from the gaseous precursor to the film too far uphill, by a mean 1.6 to 1.9 eV a molecule (47% to 57% of the mean size). Their spread doesn't show this error, and how it's shared among the steps is unknown.", "That check is of clean faces. Among spectators only two values were checked, water's binding among O on Ru and CO's barrier to burning among O on Rh (with 0.44 of a layer, against the measured 0.5), and the mean absolute error was 0.18 eV (20% of the mean size) in rev-vdW-DF2, 0.33 (37%) in r²SCAN+rVV10, 0.18 (21%) in optB88-vdW and 0.27 (30%) in RPBE. These are too few for a pass.", "A lower arrangement may exist. A fragment that is no step's reactant has seldom had such a start.", "Of 161 random states and tops on covered faces, a search twice as long from another seed found one lower by over 0.1 eV for 29 (18%), by 1.12 eV at most, and only a higher one for 25. It found one for 1 of the 2 that had none.", "In 14 random cases with no spin in the narrower cells, VASP's r²SCAN+rVV10 gave the saddles' heights over their two ends within 0.008 eV of this program's on average (1.0% of their mean size), and 0.04 eV at worst."], "search": "The learned potential PET-MAD relaxed 112 starts, and then 96 changes to the lowest. The starts brought the free molecule down onto the layer or into a hole in it, or took its poses from the clean face, so a lower form may lie behind a barrier. One more had DFT's state on the clean face, held while the spectators settled. Some were set aside, as one of the slab's atoms left its site (40 starts); two spectators came within bonding distance (4 starts); a spectator rose out of contact with the slab (1 start); a spectator broke up (1 start). Another learned potential relaxed the lowest again. DFT relaxed 5 of the proposed structures.", "reaction": "Ti(CH3CH(CH3)O)4(g) → Ti(CH3CH(CH3)O)4*", "its_energy_eV": {"covered": {"rev-vdW-DF2": -0.81, "r²SCAN+rVV10": -0.88, "optB88-vdW": -1.15, "RPBE": 0.48, "range": "1.63 eV, 196% of their mean size (0.34 eV without RPBE)", "signs": "differ, but only by RPBE's"}, "clean": {"rev-vdW-DF2": -1.92, "r²SCAN+rVV10": -2.08, "optB88-vdW": -2.16, "RPBE": 0.31}}, "rise_from_the_clean_face_eV": {"rev-vdW-DF2": 1.11, "r²SCAN+rVV10": 1.2, "optB88-vdW": 1.01, "RPBE": 0.18, "range": "1.02 eV, 117% of their mean size (0.19 eV without RPBE)", "signs": "agree"}, "in_rev-vdW-DF2": {"bonded": "it lies clear of the slab", "bonded_on_the_clean_face": "Ti to 2 Si and 1 Ti; O to 1 Si (×2)", "bonds_to_the_slab_Å": "none, and the nearest contact is 3.95 Å", "own_bonds_Å": {"C2–C6": 1.53, "C6–C8": 1.53, "Ti1–O12": 1.83, "C6–O12": 1.42, "C13–C17": 1.52, "C17–C19": 1.53, "Ti1–O23": 1.81, "C17–O23": 1.42, "C24–C28": 1.52, "C28–C30": 1.52, "Ti1–O34": 1.81, "C28–O34": 1.42, "C35–C39": 1.52, "C39–C41": 1.52, "Ti1–O45": 1.8, "C39–O45": 1.42}, "bader_charge_e": -0.02, "bader_charges_e": {"Ti1": 2.17, "C2": 0.02, "C6": 0.53, "C8": 0.02, "O12": -1.11, "C13": 0.02, "C17": 0.54, "C19": 0.02, "O23": -1.1, "C24": 0.02, "C28": 0.54, "C30": 0.03, "O34": -1.11, "C35": 0.03, "C39": 0.54, "C41": 0.03, "O45": -1.1}, "work_function_eV": {"the_layer_alone": 3.83, "with_it": 3.35}, "wavenumbers_cm-1": "21 23 31 33 35 37 46 49 53 59 62 68 69 72 84 91 96 111 140 146 166 209 220 226 234 239 251 265 273 279 284 307 336 355 360 395 410 414 421 454 463 479 480 530 591 600 610 831 834 840 844 897 898 900 901 911 911 914 915 964 974 990 1006 1104 1108 1110 1112 1116 1118 1119 1140 1147 1148 1150 1157 1303 1309 1310 1311 1313 1314 1321 1323 1339 1340 1342 1346 1356 1358 1359 1364 1424 1426 1427 1428 1429 1430 1434 1435 1438 1439 1440 1442 1450 1453 1456 1457 2852 2864 2872 2896 2933 2934 2935 2939 2939 2941 2943 2947 3000 3001 3003 3008 3009 3010 3011 3016 3016 3017 3017 3018 3019 3022 3022 3025", "to_the_nearest_spectators_Å": ["H29–H(l) 2.10", "H29–H(l) 2.21", "H29–H(l) 2.26"], "structure_Å": "Ti1 0.00 0.00 4.66; C2 3.50 -0.91 4.64; H3 3.12 -0.83 5.66; H4 3.22 -1.90 4.23; H5 4.60 -0.85 4.67; C6 2.92 0.21 3.78; H7 3.35 0.13 2.76; C8 3.24 1.58 4.35; H9 2.78 2.37 3.74; H10 4.32 1.76 4.38; H11 2.84 1.66 5.38; O12 1.51 0.04 3.63; C13 -0.29 3.61 5.17; H14 0.26 3.78 4.23; H15 -0.63 4.59 5.54; H16 0.40 3.18 5.91; C17 -1.47 2.68 4.94; H18 -2.16 3.15 4.21; C19 -2.24 2.40 6.23; H20 -1.58 1.93 6.97; H21 -3.08 1.71 6.03; H22 -2.65 3.33 6.65; O23 -1.02 1.47 4.35; C24 -3.26 -1.37 5.00; H25 -3.32 -0.33 4.67; H26 -4.25 -1.84 4.87; H27 -3.01 -1.40 6.07; C28 -2.21 -2.13 4.20; H29 -2.49 -2.08 3.13; C30 -2.10 -3.59 4.60; H31 -1.86 -3.68 5.67; H32 -1.31 -4.09 4.02; H33 -3.05 -4.12 4.41; O34 -0.94 -1.52 4.32; C35 0.62 -1.99 7.69; H36 1.60 -2.26 7.27; H37 0.55 -2.41 8.71; H38 -0.16 -2.45 7.07; C39 0.45 -0.48 7.72; H40 -0.54 -0.24 8.16; C41 1.54 0.22 8.53; H42 2.53 -0.01 8.12; H43 1.39 1.31 8.52; H44 1.51 -0.12 9.58; O45 0.47 0.04 6.40; H(l) -2.32 -3.44 1.54; H(l) -1.51 -1.04 1.45; H(l) -3.88 -0.72 1.98"}, "notes": ["Ti(CH3CH(CH3)O)4* is bound differently on the clean face (Ti to 2 Si and 1 Ti; O to 1 Si (×2)), so the two faces' values are of unlike states."], "doubts": ["Some of these results are doubtful; see the notes after them."], "notes_on_the_results": {"doubts": ["Ti(CH3CH(CH3)O)4*, with the layer, moves an atom of the slab by about 0.87 Å, so it doesn't simply lie on the face as that was cut.", "In rev-vdW-DF2 1 of 5 starts of Ti(CH3CH(CH3)O)4* didn't stay as they were. The lowest of those moved an atom of the surface by 2.0 Å, 3.37 eV above the given state."]}, "run_times": ["a search for a fragment's layers with the learned potential PET-MAD (224 atoms): 9,991 s on 16 vCPUs (Intel Xeon).", "anneals by molecular dynamics, and relaxations with a learned potential, and not DFT (152 atoms): 114 s on one shared H100.", "relaxations with a learned potential, and not DFT, 2 runs (152 to 197 atoms): 2 s each on one shared H100.", "rev-vdW-DF2 relaxation of a slab in our DFT code, 9 runs (152 to 197 atoms): 168 to 1,148 s each on 16 vCPUs (AMD EPYC, Intel Xeon).", "rev-vdW-DF2 single point on a slab in our DFT code, with a search for lower electronic states, 4 runs (152 to 197 atoms): 41 to 846 s each on 16 vCPUs (AMD EPYC, Intel Xeon).", "a search for a fragment's poses with the learned potential PET-MAD (141 atoms): 2,427 s on 16 vCPUs (Intel Xeon).", "a search for a fragment's poses among spectators with the learned potential PET-MAD (197 atoms): 4,118 s on 16 vCPUs (Intel Xeon).", "a search for spectators' places around a held fragment with the learned potential PET-MAD (197 atoms): 783 s on 16 vCPUs (AMD EPYC).", "r²SCAN+rVV10 single point on a slab in our DFT code, with a search for lower electronic states, 2 runs (152 to 197 atoms): 154 to 160 s each on 16 vCPUs (AMD EPYC).", "optB88-vdW single point on a slab in our DFT code, with a search for lower electronic states, 2 runs (152 to 197 atoms): 95 to 98 s each on 16 vCPUs (Intel Xeon).", "RPBE single point on a slab in our DFT code, with a search for lower electronic states, 2 runs (152 to 197 atoms): 78 to 81 s each on 16 vCPUs (Intel Xeon).", "rev-vdW-DF2 force constants of an adsorbate by finite differences in our DFT code, 8 runs (197 atoms): 991 to 6,002 s each on 16 vCPUs (AMD EPYC, Intel Xeon)."]}